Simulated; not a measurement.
{"formula": "TaVCr", "space_group": "Imma", "property": "electric field gradients and quadrupole couplings", "method": {"name": "r²SCAN", "program": "dft", "known_error": "In our tests on 74 crystals, 83 quadrupole couplings of various elements lay typically 10% from the measured ones, and within 25% four times in five, though small ones can be far off."}, "notes": ["The gradients are for atoms at rest. Vzz is the tensor's principal value of largest size. A coupling is the size of eQVzz/h, for the isotope's tabulated quadrupole moment Q (Stone, IAEA, INDC(NDS)-0833, 2021).", "Spin–orbit coupling is left out, which can move the gradients at and beside Ta. In our tests it moved some heavy elements' by next to nothing, and Bi's in Bi₂Se₃ by over half."], "caution": "Some of these results are doubtful; see the notes after them.", "structure": {"cell": {"a": 4.906, "b": 5.009, "c": 6.976}, "sites": [["Ta", "4e", 0, 0.25, 0.6238], ["V", "4a", 0, 0, 0], ["Cr", "4c", 0.25, 0.25, 0.25]], "relaxed_in": "r²SCAN", "starting_structure": "a calculated one from the Open Quantum Materials Database"}, "values": {"sites": {"Ta": {"Vzz_1e21_V_per_m2": 3.28, "asymmetry": 0.74, "isotope": "181Ta", "quadrupole_coupling_size_MHz": 251, "highest_NQR_line_MHz": 50.7}, "V": {"Vzz_1e21_V_per_m2": -0.61, "asymmetry": 0.39, "Vzz_axis": "along a", "isotope": "51V", "quadrupole_coupling_size_MHz": 0.771, "highest_NQR_line_MHz": 0.163}, "Cr": {"Vzz_1e21_V_per_m2": -0.44, "asymmetry": 1.0, "isotope": "53Cr", "quadrupole_coupling_size_MHz": 1.61, "highest_NQR_line_MHz": 0.928}}}, "ground_state": {"method": "r²SCAN", "program": "dft", "energy_above_hull_meV_per_atom": 0, "magnetic_order": "none"}, "notes_on_the_results": {"notes": ["By Löwdin's projections, V's d orbitals hold 3.98 electrons, and dxy + dx²−y² − (dxz + dyz)/2 − dz² is +0.07, with z along the axis of Vzz. These counts move charge from anions to cations, so they compare only between sites with like neighbours, and to about 0.03 electron. A positive imbalance makes Vzz more positive, but uneven p orbitals, which aren't counted, often outweigh it.", "At Ta and Cr, a coarser mesh of k-points may change the gradient by up to a quarter, or by 0.04 × 10²¹ V/m² where it is small.", "Where the asymmetry is near 1, Vzz's sign and axis say little."]}, "run_times": {"this_property": ["r²SCAN single point with electric field gradients (6 atoms, 17×17×17 k-mesh): 16 s on 16 vCPUs (AMD EPYC).", "r²SCAN single point with electric field gradients (6 atoms, 13×13×13 k-mesh): 28 s on 4 vCPUs (AMD EPYC).", "r²SCAN single point (6 atoms, 10×10×10 k-mesh): 21 s on 4 vCPUs (AMD EPYC).", "Together these used 7.5 vCPU-minutes."]}}